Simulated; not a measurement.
{"formula": "Y5Mg24", "space_group": "I-43m", "property": "phonon-limited electrical resistivity", "method": {"name": "An attempt at harmonic phonons and their coupling to the electrons by linear response in r²SCAN, without spin–orbit coupling, and then at the Boltzmann equation, whose result our own script scales to the converged plasma energy", "program": "dft", "known_error": "In our tests it gave 0.35 to 1.6 times the measured resistivities of 37 compounds, and typically 0.85 times."}, "notes": ["The DFT code relaxed the crystal again in r²SCAN, where its volume is the same. Linear response gave its harmonic phonons and their coupling to the electrons, on a mesh that stands for a supercell 11 Å wide. The electrons' smearing of 0.4 eV, with which the phonons were calculated, can hide a weak charge-density wave. For the sums over the Fermi surface, the phonons and their coupling were interpolated onto a much denser mesh."], "caution": "The crystal's structure or ground state is in some doubt; see the notes after the results.", "values": {"resistivity_300K_microohm_cm": null}, "structure": {"cell": {"a": 11.255}, "sites": [["Y", "2a", 0, 0, 0], ["Y", "8c", 0.1876, 0.1876, 0.1876], ["Mg", "24g", 0.09, 0.09, 0.7189], ["Mg", "24g", 0.1438, 0.1438, 0.4683]], "relaxed_in": "r²SCAN", "starting_structure": "a calculated one from the Materials Project"}, "ground_state": {"method": "r²SCAN", "program": "dft", "energy_above_hull_meV_per_atom": 10, "magnetic_order": "ferromagnetic", "kind_of_order_is_decided_in_this_method": false}, "notes_on_the_results": {"notes": ["No value is given. The ground state has moments, which a run in PBEsol didn't keep, and this calculation is of the crystal without them.", "Its Fermi surface has features that are too fine for the mesh. There were 2 runs, in which the phonons' mesh, the k-points and the Fermi surface's mesh stood for supercells of the following widths. At 11, 34 and 90 Å, the Fermi surface wasn't well resolved, and λ was 0.30. At 11, 34 and 135 Å, the Fermi surface wasn't well resolved, and λ was 0.36. No larger mesh was tried, by our limits on a calculation's memory and time. Its Fermi surface has features that are too fine for the mesh. The run's numbers follow all the same. They may be far off.", "By the Boltzmann equation, phonons give a perfect crystal 54.3 μΩ cm at 300 K.", "Carriers, in r²SCAN: a plasma energy of 2.65 eV, 0.67 states per eV per atom at the Fermi level, and a root mean square speed of 0.31 × 10⁶ m/s. The density of states is averaged over much less than 0.1 eV, and a mean over that range differs from it.", "Scattering: λ = 0.36, and λ_tr = 0.35 with each collision counted by how much it turns the current. Half of λ_tr comes from phonons under 16.2 meV. The lifetime, by Drude's formula, is 12.8 fs.", "In μΩ cm, the resistivity is 1207 λ_tr over the square of the plasma energy in eV, times 0.95 for how fully 300 K excites the phonons, and times 0.93 for the rest: the current favours the states that scatter least, and the bands change within kT of the Fermi level. With only the temperature and the phonons' excitation changed, as in Ziman's formula, it rises by 0.363% per K at 300 K, and falls to 8.47 μΩ cm at 77 K, where that formula errs high. Half of the resistivity at 77 K comes from phonons under 13.8 meV.", "The mean free path, weighted by the current, is 6.48 nm. A square wire 8 nm wide along an edge of the cubic cell would have 82.1 μΩ cm, if its walls scatter every electron diffusely. Wires in other directions may differ: in our two tests on cubic metals, they gave up to 7% more in NiAl, and about twice as much in ReO₃.", "By Drude's formula, the resistivity is scaled from the plasma energy on the Fermi surface's mesh to the converged one. The mean free path isn't scaled, and its change with the mesh isn't given. With an eighth of the points on the mesh for the Fermi surface, the resistivity comes out 52% higher, and the wire's differs by 8%. That is usually mostly the coarser mesh's own error, and no error bar. The density of states on the mesh for the Fermi surface is 5% above the converged one, so λ is probably about as much too high. The figure that is given for the states at the Fermi level is the converged one, and not the mesh's. These numbers are from the run at 11, 34 and 135 Å. At q = (0.5, 0.5, 0) in the reciprocal axes of the cell that is given, where a distortion would double the primitive cell, the phonons are merely interpolated, so an instability there could be missed.", "The remaining notes are on the crystal's structure and ground state.", "The magnetic order is undecided, since the lowest states are too close to rank with confidence. DFT often gives a metal weak moments that the real one lacks, so this one's may not be real."]}, "run_times": {"this_property": ["r²SCAN single point (29 atoms, 3×3×3 k-mesh): 8 s on 4 vCPUs (AMD EPYC).", "r²SCAN single point (29 atoms, 5×5×5 k-mesh): 17 s on 16 vCPUs (Intel Xeon).", "r²SCAN relaxation (29 atoms, 4×4×4 k-mesh, 2 steps): 13 s on 16 vCPUs (Intel Xeon).", "r²SCAN DFPT electron–phonon coupling with its ground state, Boltzmann resistivity and Eliashberg equations, 2 runs (29 atoms, 54 k-points, 2-point q-mesh): 65 min (1,024-point fine k- and q-mesh) and 3.4 h (3,456-point fine k- and q-mesh) on 60 vCPUs.", "Together these used 271 vCPU-hours."]}}